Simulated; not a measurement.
{"formula": "Mg4Ni5Sn6", "space_group": "R3m", "property": "Bader charges", "method": {"name": "r²SCAN, with Bader's analysis of the density", "program": "our DFT code", "known_error": "In our tests on over 100 crystals, our DFT code's and VASP's mean charges of an element differed by 0.01 e in the median, and by about 0.3 e at most, in perchlorates, where our DFT code's match a calculation with all the electrons."}, "notes": ["Sites are numbered by element in the order of the structure's list, and are given only where an element's atoms differ by 0.05 e or more.", "A Bader charge is not an oxidation state: in a salt it's usually smaller, and in an alloy it also counts how the atoms share the space.", "Our own script averages the atoms' charges, and gives any maximum of the density on a bond between two like atoms of a non-metal or metalloid to those atoms.", "Electrons between the atoms, as in an electride, count as an atom's unless the density has a maximum there.", "The values leave out spin–orbit coupling.", "The remaining notes are on the crystal's structure and ground state.", "r²SCAN puts grey tin, the reference for Sn, about 0.1 eV per atom too far below white tin, the metal (against the real difference in Mehl et al., arXiv:2010.07168). So a metal's formation energy can be about 0.1 eV too high for each Sn atom, as our fit to measured intermetallics also finds, with a wide scatter. That changes its energy above the hull only where elemental Sn is a competing phase."], "values": {"mean_charges_e": {"Mg": 1.57, "Ni": -1.05, "Sn": -0.17}, "charges_of_unlike_sites_e": {"Ni1": -1.2, "Ni2": -0.7, "Ni3": -1.17, "Ni4": -1.0, "Ni5": -1.19, "Sn1": -0.39, "Sn2": -0.04, "Sn3": -0.39, "Sn4": 0.32, "Sn5": -0.42, "Sn6": -0.09}, "mean_basin_volumes_Å3": {"Mg": 6.2, "Ni": 19.7, "Sn": 26.4}}, "structure": {"cell": {"a": 4.3, "c": 52.85}, "sites": [["Mg", "3a", 0, 0, 0], ["Mg", "3a", 0, 0, 0.1973], ["Mg", "3a", 0, 0, 0.3984], ["Mg", "3a", 0, 0, 0.7981], ["Ni", "3a", 0, 0, 0.0489], ["Ni", "3a", 0, 0, 0.2498], ["Ni", "3a", 0, 0, 0.4481], ["Ni", "3a", 0, 0, 0.6479], ["Ni", "3a", 0, 0, 0.8477], ["Sn", "3a", 0, 0, 0.0985], ["Sn", "3a", 0, 0, 0.3015], ["Sn", "3a", 0, 0, 0.4977], ["Sn", "3a", 0, 0, 0.5987], ["Sn", "3a", 0, 0, 0.6987], ["Sn", "3a", 0, 0, 0.8963]], "relaxed_in": "r²SCAN", "starting_structure": "a guess, made by putting other elements into another crystal's structure, and relaxing or resizing it with learned potentials"}, "ground_state": {"method": "r²SCAN", "program": "our DFT code", "energy_above_hull_meV_per_atom": 5, "magnetic_order": "none"}, "run_times": {"this_property": ["Our DFT code, r²SCAN single point with Bader charges (15 atoms, 361 k-points): 29 s on 16 vCPUs (AMD EPYC)."]}}